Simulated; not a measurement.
{"formula": "Ac4AuI5", "space_group": "C2/m", "property": "relaxed structure and formation energy", "method": {"name": "r²SCAN+rVV10", "program": "dft", "known_error": "On compounds with a large volume per atom in our tests, it missed measured formation enthalpies by 0.06 eV per atom and volumes by 1.7% on average."}, "notes": ["A learned potential took the relaxation's first steps, and DFT finished it. No distortion of lower symmetry was looked for, except any that an order of spins or orbitals brings, so the crystal may be unstable against one.", "The values with spin–orbit coupling rest on a further run, with no atom moved. All the others leave it out.", "The hull is built from a list of measured and predicted phases of these elements, in the same method. Most of those were relaxed by a learned potential and then loosely by DFT, which in a few left the potential's cell as it was.", "In our tests the cohesive energies of 22 transition metals missed by 0.4 eV per atom on average, and a compound carries its elements' errors in proportion.", "The states at the Fermi level are averaged over about 0.1 eV.", "A label such as Ac1 counts that element's sites, in the structure's order.", "The formation energy is relative to fcc Au, fcc Ac and solid I₂.", "Our list of phases has no other structure of this formula, so none was compared.", "Actinium has no stable isotope, so this crystal is radioactive."], "values": {"formation_energy_eV_per_atom": -1.402, "energy_above_hull_meV_per_atom": 24, "cohesive_energy_eV_per_atom": 4.04, "band_gap_eV": 0.0, "states_at_fermi_level_per_eV_per_atom": 0.38, "unenhanced_sommerfeld_coefficient_mJ_per_K2_per_mol_of_atoms": 0.89, "density_g_per_cm3": 6.82, "volume_Å3_per_atom": 42.37, "magnetic_order": "none", "formation_energy_with_spin_orbit_eV_per_atom": -1.395, "band_gap_with_spin_orbit_eV": 0.0, "states_at_fermi_level_with_spin_orbit_per_eV_per_atom": 0.37, "dimensions_of_bonding": 3, "is_polar": false, "nearest_neighbours_Å": {"Au–Ac": 3.07, "Ac–I": 3.4}, "neighbours": {"Au": "6 Ac (4 at 3.07 and 2 at 3.10 Å) [octahedron, angles 86 to 94°]", "Ac1": "1 Au at 3.10 Å and 5 I (2 at 3.40, 1 at 3.45 and 2 at 3.46 Å)", "Ac2": "2 Au at 3.07 Å (94° apart) and 4 I (1 at 3.42, 2 at 3.49 and 1 at 3.51 Å)", "I1": "4 Ac at 3.49 Å", "I2": "4 Ac (1 at 3.45, 2 at 3.46 and 1 at 3.51 Å)", "I3": "3 Ac (2 at 3.40 and 1 at 3.42 Å)"}, "lowest_mixture_of_other_formulas": [{"formula": "Ac3AuI3", "space_group": "I4_132", "share_of_atoms": 0.7, "formation_energy_eV_per_atom": -1.333, "structure_is_by_analogy": true}, {"formula": "AcI3", "space_group": "P6_3/m", "share_of_atoms": 0.2, "formation_energy_eV_per_atom": -1.845, "structure_is_by_analogy": true}, {"formula": "AcI", "space_group": "P6_3/mmc", "share_of_atoms": 0.1, "formation_energy_eV_per_atom": -1.236, "structure_is_by_analogy": true}], "energy_above_that_mixture_meV_per_atom": 24}, "structure": {"cell": {"a": 20.472, "b": 4.472, "c": 9.542, "beta": 104.07}, "sites": [["Au", "2a", 0, 0, 0], ["Ac", "4i", 0.1562, 0, 0.0774], ["Ac", "4i", 0.496, 0, 0.7783], ["I", "2c", 0, 0, 0.5], ["I", "4i", 0.3297, 0, 0.1907], ["I", "4i", 0.3251, 0, 0.6471]], "relaxed_in": "r²SCAN+rVV10", "before_relaxation": {"source": "a calculated one from the Alexandria database", "space_group": "C2/m", "cell": {"a": 20.743, "b": 4.488, "c": 9.757, "beta": 102.68}, "sites": [["Au", "2a", 0, 0, 0], ["Ac", "4i", 0.1547, 0, 0.0769], ["Ac", "4i", 0.4992, 0, 0.7816], ["I", "2c", 0, 0, 0.5], ["I", "4i", 0.3268, 0, 0.1814], ["I", "4i", 0.3311, 0, 0.6562]]}}, "notes_on_the_results": {"notes": ["Through its 5 I, Ac1 shares edges with 4 Ac, and corners with 5 Ac (Ac–I–Ac 78 to 167°). Through its 4 I, Ac2 shares an edge with 1 Ac, and corners with 9 Ac (Ac–I–Ac 78 to 180°). That count leaves out Au.", "No lower state came from starting with parallel or opposed spins."]}, "run_times": {"relaxation_and_ground_state": ["The learned potential PET-MAD, first guess at the structure, which DFT may not use (10 atoms): 7 s on 4 vCPUs (AMD EPYC).", "r²SCAN+rVV10 single point, 4 runs (10 atoms): from 36 s (60 k-points, light settings) to 3.5 min (25 k-points, spin-polarised) on 4 vCPUs (Intel Xeon), summing to 5.7 min.", "r²SCAN+rVV10 single point, 12 runs (spin-polarised, light settings): from 29 s (10 atoms, 60 k-points) to 5.8 min (20 atoms, 40 k-points) on 16 vCPUs (Intel Xeon), summing to 24 min.", "r²SCAN+rVV10 relaxation, 2 runs (10 atoms): 77 s (240 k-points, 2 steps) and 4.8 min (96 k-points, 12 steps) on 16 vCPUs (Intel Xeon).", "r²SCAN+rVV10 single point with band energies (10 atoms, 108 k-points, bands at 178 k-points): 88 s on 16 vCPUs (Intel Xeon).", "r²SCAN+rVV10 single point with density of states (10 atoms, 60 k-points, 480-point k-mesh for the density of states): 39 s on 16 vCPUs (Intel Xeon).", "r²SCAN+rVV10+SOC single point with density of states (10 atoms, 60 k-points, 480-point k-mesh for the density of states): 10 min on 16 vCPUs (Intel Xeon).", "Together these used 12 vCPU-hours."]}}